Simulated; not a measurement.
{"formula": "Zr3Ru4Zn", "space_group": "R-3m", "property": "orbital make-up of the electronic states", "method": {"name": "r²SCAN, with Löwdin's projections of the states", "program": "our DFT code", "known_error": "In our tests on 61 crystals, our DFT code and VASP agreed within 0.05 eV on a centre and 1 point on a share nine times in ten, but another choice of orbitals often changes a share by 10 to 60% of itself, and typically moves a centre by 0.1 eV, or by 0.3 for an early metal's d and 0.7 for a metal's p."}, "notes": ["Our DFT code projects the states on free atoms' orbitals, made orthogonal by Löwdin's method, and our own script averages over energy, so counts and shares are approximate.", "A shell's centre is the mean energy of the middle 80% of its filled states, over all its element's atoms, and its marks are the means around their 10% and 90% points. Its count includes its share of the bonds, so a formally empty shell has one too.", "In our tests against measurement (in arXiv:1505.05245 and arXiv:2007.11150), r²SCAN put the d states of Zn and Cd 1.6 to 3.2 eV too high.", "Energies are from the Fermi level, and states are counted down to −12 eV, or −17 for Zr 4d and Zn 3d. A shell may have gaps between its marks, so its centre is a mean and needn't be a level. Weight in a distant band can pull a mark far out, and the centre too.", "Densities of states are of both spins, and are converged to about 5%, except beside narrow peaks and in dips. Those at the Fermi level are averaged over about 0.1 eV, so beside a steep edge they take in its tail.", "The rest of the states lies in shells that aren't named, such as most elements' outer s, or in no orbital, as between the atoms. Most metals' empty p shells aren't projected on, so their neighbours' counts and shares take in part of that weight."], "structure": {"cell": {"a": 4.537, "c": 21.919}, "sites": [["Zr", "3a", 0, 0, 0], ["Zr", "6c", 0, 0, 0.2428], ["Ru", "6c", 0, 0, 0.1221], ["Ru", "6c", 0, 0, 0.3756], ["Zn", "3b", 0, 0, 0.5]], "relaxed_in": "r²SCAN", "starting_structure": "a guess, made by putting other elements into another crystal's structure, and relaxing or resizing it with learned potentials"}, "values": {"filled_shells": {"Zr 4d": {"electrons_per_atom": 3.0, "centre_eV": -2.57, "lower_mark_eV": -4.2, "upper_mark_eV": -0.8}, "Ru 4d": {"electrons_per_atom": 7.5, "centre_eV": -2.16, "lower_mark_eV": -3.8, "upper_mark_eV": -0.8}, "Zn 3d": {"electrons_per_atom": 9.9, "centre_eV": -6.78, "lower_mark_eV": -6.8, "upper_mark_eV": -6.5}}, "states_at_the_fermi_level_per_eV_per_atom": 0.38, "mean_states_per_eV_per_atom_in_ranges_from_the_fermi_level": {"−1.5 to 0 eV": 1.07, "−0.3 to 0 eV": 0.38, "0 to 0.3 eV": 0.44, "0 to 1.5 eV": 0.34}, "shares_at_the_fermi_level_percent": {"Ru 4d": 46, "Zr 4d": 24, "the rest": 29}, "states_at_the_fermi_level_per_eV_per_atom_of_its_element": {"Zr 4d": 0.24, "Ru 4d": 0.35, "Zn 3d": 0.014}}, "ground_state": {"method": "r²SCAN", "program": "our DFT code", "energy_above_hull_meV_per_atom": 2, "magnetic_order": "none"}, "notes_on_the_results": {"notes": ["Within 1.5 eV of the Fermi level the density of states, per eV and atom and averaged over about 0.1 eV, is highest (1.80) at −1.10 eV. Within 1.5 eV of the Fermi level it is lowest (0.083) at +0.80 eV."]}, "run_times": {"this_property": ["Our DFT code, r²SCAN single point with density of states (8 atoms, 9×9×9 k-mesh, 17×17×17 k-mesh for the density of states): 27 s on 16 vCPUs (AMD EPYC)."]}}